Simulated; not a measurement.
{"formula": "YCuW2O8", "space_group": "P-1", "property": "point defect", "of": {"defect": "N on O's site", "site": ["O", "2i", 0.457, 0.2958, 0.5242]}, "method": {"name": "DD-RSH-CAM supercell at one k-point, with the atoms held where r²SCAN left them after a search in PBEsol, and corrected for its size", "program": "VASP 6.6.1, with our DFT code for the band gap and the permittivities, and pydefect 0.10.1 for the correction", "known_error": "Four deep acceptors' levels were 0.4 to 1.2 eV deeper than measured."}, "notes": ["Only the nearest neighbours are listed, so longer bonds may be left out.", "The remaining notes are on the crystal's structure and ground state.", "A real form can lie above another if it is made at high pressure or temperature. DFT can also misrank two forms, as r²SCAN puts rutile above anatase, and hcp Co above bcc.", "r²SCAN binds monovalent Cu in oxides too weakly against divalent Cu and the metal, by about 0.1 eV for each Cu atom in our test against measurement. So it makes Cu₂O unstable against CuO and Cu, though the real one is stable.", "r²SCAN puts Cu's and Ag's filled d levels too high, so such a compound's gap is typically 0.8 to 1.5 eV too narrow, and can close."], "caution": "Some of these results are doubtful; see the notes after them.", "values": {"host_band_gap_eV": 3.47, "stable_charges": [0, -1], "further_charges_may_be_stable": true, "transition_levels": [{"charges": "0/-1", "above_valence_band_eV": 2.43, "below_conduction_band_eV": 1.04}]}, "structure": {"cell": {"a": 4.999, "b": 6.013, "c": 6.038, "alpha": 109.62, "beta": 91.91, "gamma": 113.13}, "sites": [["Y", "1a", 0, 0, 0], ["Cu", "1f", 0.5, 0, 0.5], ["W", "2i", 0.2439, 0.4799, 0.6714], ["O", "2i", 0.007, 0.255, 0.7868], ["O", "2i", 0.0323, 0.6935, 0.6685], ["O", "2i", 0.457, 0.2958, 0.5242], ["O", "2i", 0.4906, 0.2662, 0.0717]], "relaxed_in": "r²SCAN", "starting_structure": "a calculated one from the Materials Project"}, "ground_state": {"method": "r²SCAN", "program": "our DFT code", "energy_above_hull_meV_per_atom": 21, "magnetic_order": "none"}, "notes_on_the_results": {"notes": ["Charges from +1 to −1 were calculated, in a supercell of 72 atoms whose images lie 10.0 Å apart. There, at one mean-value k-point, away from Γ, VASP relaxed eleven defect structures with PBEsol, and then, with r²SCAN, the best at each charge that the defect held. A relaxation stops, often at its first step in the second functional, once it is predicted to gain under 4 meV more in the first or 8 meV in the second, and that gain is counted. One that runs out of steps may have up to 50 meV left. The size correction (after Kumagai and Oba) uses a static permittivity of 12 to 23 by axis. Of three sites it is on the one that is lowest at a charge of −1, by 0.09 and 0.43 eV in PBEsol. Its other charges were started only there, and on another site its levels may differ. Of the four sites that O has, only three were calculated.", "VASP then ran DD-RSH-CAM on three of the defect's structures and on the perfect cell, with the atoms held. Those are the states that were stable in r²SCAN or might become so, and the hybrid hasn't tested any other charge. The valence-band top is the perfect cell's highest level, moved by r²SCAN's step from its k-point to the true top, and the gap of 3.5 eV is DD-RSH-CAM's by our DFT code. These values leave out spin–orbit coupling, which narrows the ground state's gap by 0.03 eV. DD-RSH-CAM's share of exact exchange falls from 100% at short range to 20% at long range, which is the inverse of the crystal's electronic permittivity, and is half way between at 0.4 Å. Where a band edge is made of d levels whose shell isn't full, DD-RSH-CAM's gap can be far too wide: by 1 to 3 eV in the monoxides from MnO to NiO (Liu et al., 2020, J. Phys.: Condens. Matter 32, 015502). In our tests it is 0.7 eV too wide in TiO₂, whose shell is empty, and in LiCoO₂, whose cobalt has no moment, it is 6.5 eV where HSE06 gives 4.2. In our tests DD-RSH-CAM gives Cu₂O its measured gap, but makes those of CuCl, CuBr and CuI 0.5 to 0.8 eV too wide.", "As the Fermi level rises through the gap, the defect's charge goes from 0 to −1. (0/−1) lies 2.43 eV above the valence-band top and 1.04 eV below the conduction-band bottom. No positive state was found to be stable in the gap (but no starting structure put a second hole into the first one's distortion).", "Counting from the valence-band top, the study from r²SCAN's energies, in HSE06's gap of 2.4 eV, has (0/−1) at 0.58 eV. That puts (0/−1) 1.78 eV below HSE06's conduction-band bottom. That study's energy at a charge of 0 isn't plain r²SCAN's, whose self-interaction tends to spread a carrier. The trapped hole's energy is taken from its orbital, as calculated in the same structure without that carrier.", "At a charge of −1, it has 1 Cu at 1.81 Å and 2 W at 1.85 to 2.13 Å, where O had 1 Cu at 1.83 Å and 2 W at 1.87 to 2.25 Å. At a charge of 0, with one unpaired electron and 89% of the atoms' spin on one Cu, it has 1 Cu at 1.81 Å and 2 W at 1.83 to 2.13 Å, where O had 1 Cu at 1.83 Å and 2 W at 1.87 to 2.25 Å.", "At a charge of 0, DD-RSH-CAM leaves a force of 1.8 eV/Å, net of any in the perfect cell, on an atom, so that state might gain up to some tenths of an eV by relaxing. With self-interaction taken out, the study in r²SCAN traps a hole 0.58 eV from the valence-band top, at a charge of 0. Methods can differ by half an eV or more on such a carrier, even on one structure.", "The remaining notes are on the crystal's structure and ground state.", "Another structure of this formula, a measured one (COD 2002699) in space group P2/c, lies 6 meV per atom below the crystal."]}, "run_times": {"this_property": ["Our DFT code, r²SCAN DFPT permittivity and Born charges with their ground state (12 atoms, 120 k-points, further k-points of its own for the field's response): 34 s on 16 vCPUs (AMD EPYC).", "Our DFT code, RPA@r²SCAN dielectric matrix at one q-point with its ground state (12 atoms, 4 k-points, 644 empty bands, 150 eV screening cutoff): 13 s on 16 vCPUs (Intel Xeon).", "Our DFT code, DD-RSH-CAM single point (12 atoms, 120 k-points): 2.7 min on 16 vCPUs (Intel Xeon).", "Our DFT code, DD-RSH-CAM's screened stand-in single point with band energies (12 atoms, 120 k-points, bands at 4 k-points): 3.3 min on 16 vCPUs (Intel Xeon).", "Our DFT code, r²SCAN single point (12 atoms, 64 k-points): 11 s on 4 vCPUs (Intel Xeon).", "Our DFT code, HSE06 single point with band energies (12 atoms, 120 k-points, bands at 4 k-points): 2.4 min on 16 vCPUs (Intel Xeon).", "Our DFT code, r²SCAN single point with band energies (12 atoms, 150 k-points, bands at 4 k-points): 19 s on 4 vCPUs (Intel Xeon).", "Our DFT code, r²SCAN DFPT Γ-point phonons, permittivity and Born charges with their ground state (12 atoms, 120 k-points, further k-points of its own for the field's response): 53 s on 16 vCPUs (AMD EPYC).", "pydefect, finite-size charge corrections, 15 runs: 1 to 4 s each on 4 vCPUs, summing to 36 s.", "Its runs, timed or not, include those on the perfect crystal, and the semilocal search for the defect's structures."]}}